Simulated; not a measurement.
{"film": "amorphous In–Ga–Zn oxide (In:Ga:Zn = 2:1:2)", "atoms_in_a_cell": {"In": 28, "Ga": 14, "Zn": 28, "O": 91}, "method": "Plane-wave PAW calculations in our DFT code, on periodic amorphous cells of about 72 metal atoms, which a learned potential quenched and r²SCAN relaxed. The other methods are single points there, and the nuclei are at rest. DD-PBE0 has 1/ε∞ of exact exchange, and HISS is a double range-separated hybrid. DD-RSH-CAM has Thomas and Fermi's range here, counting the d shells, which isn't fitted to ε(q) as the published method's is. In the gaps that share is 0.265 and that range 1.28 Å⁻¹, while for ε∞ DD-PBE0's share is 1.11 over r²SCAN's ε∞ of the cell. The structures are from the one k-point (¼, ¼, ¼), and the levels and masses from a 2×2×2 mesh that includes Γ. Permittivities are by perturbation theory, with the field on a shifted 2×2×2 mesh. The middle of the smooth cutoff is at 540 eV, or 510 in the hybrids and 570 in TASK, and the ageing's trials were at 330.", "film's_making": "The film is modelled by 7 cubic, periodic and stoichiometric cells of 161 atoms, with no surface and no hydrogen of their own. A learned potential cooled each from a melt, at 10 K/ps from 1,900 to 700 K, at no pressure. 1 more of this film's cells was dropped for beginning to crystallise. r²SCAN relaxed the cells to zero pressure, though a cube keeps a shear stress of about 1 GPa, and aged them: it put a vacancy (neutral, and +2) or a proton at each O, or a hydride beside each metal atom, relaxed, undid that and relaxed again, and kept any form that was over 0.04 eV lower with no O–O or metal–metal bond. A wider search can still find lower ones. A sputtered or ALD film isn't made so, and its structure may differ.", "definitions": "The gap is from the highest filled level to the lowest empty one. The former is a localised tail state, so it isn't a Tauc gap. An edge's zero is the electrostatic potential within 0.5 Å of the O nuclei, less the free atom's, as a mean. It depends on the PAW datasets, so only changes between films in one method mean anything. Those aren't band offsets, since the zero moves with O's neighbours, as a core level does. The mass is the mean of three at the conduction band's minimum, with no carriers. The ions' part is harmonic and at fixed strain, and one soft mode can raise it greatly, so a film's is its cells' median. A metal atom is bonded to each O within 2.65 Å for In, 2.4 for Ga and 2.5 for Zn. The number of atoms that a state is spread over is the inverse of the sum of their shares' squares. Bragg strength is the mean of the three largest |⟨exp(ik·r)⟩|², and crystal-like atoms are counted by Steinhardt's q₆, each for the more ordered of the cations and the anions. A cell that passed 0.35 or 25% was dropped.", "known_errors": "In one cell of InGaZnO₄, Γ alone gave gaps within 0.05 eV (1.1%) of this mesh's in r²SCAN, TASK, HSE06, PBE0, DD-RSH-CAM and G₀W₀, and finer meshes raised r²SCAN's ε∞ by 0.4%. G₀W₀'s gap there, at Γ, was 21% wider from HSE06 than from r²SCAN. Before any ageing, eight cells of InGaZnO₄ that were three times as large had mean gaps at Γ 11 ± 4% narrower in r²SCAN and 7 ± 2% in HSE06 than eight of this size (with standard errors). So the gap isn't converged in size, probably since a larger cell holds a deeper tail state. In r²SCAN those cells were 1.3 ± 0.8% denser, and their mean bonds 0.1 to 0.2% longer. For ten cells drawn at random across the films, r²SCAN in VASP (at 600 eV, with its own PAW datasets) gave gaps at Γ 1.2 to 2.7% narrower than our DFT code's, and pressures of 0.8 to 1.1 GPa, which our DFT code's stiffnesses turn into 0.8 to 1.2% more volume. With harder datasets, at 750 eV and Γ alone, one of them had −0.6 GPa.", "lab_check": "Against measured films, r²SCAN's densities of InGaZnO₄, In₂O₃ and Ga₂O₃ were 2.3% off and the peaks of six bond lengths 0.9% (root mean squares), within our bars of 5 and 2%. Ten measured gaps, of eight compositions from In:Ga:Zn 1:0:1 to Ga₂O₃, were compared with the nearest of ours. On average HSE06's were 21% too narrow, which misses our bar of 15%, r²SCAN's 56%, TASK's 25% and those of G₀W₀ on r²SCAN 6%, while HISS's were 8% too wide, DD-PBE0's 9% and DD-RSH-CAM's 34%. A measured gap is an extrapolated onset, which leaves out the tail states that set these. HSE06's changes with composition were off by 18% of the measured changes (0.14 eV), within our bar of 50%. With no bar set, for InGaZnO₄ and Ga₂O₃ the root of DD-PBE0's ε∞ was 3 to 5% under the refractive index at 620 to 980 nm, and that ε∞ with the ions' part was 1 and 10% over the static permittivity. The masses and edges weren't checked.", "network_in_r²SCAN": {"percent_of_atoms_by_their_number_of_bonds": {"In": {"4": 7, "5": 46, "6": 46, "7": 1}, "Ga": {"4": 64, "5": 34, "6": 2}, "Zn": {"3": 1, "4": 78, "5": 20, "6": 1}, "O": {"3": 37, "4": 62, "5": 1}}, "bonds'_quartiles_Å": {"In–O": [2.104, 2.156, 2.223], "Ga–O": [1.838, 1.87, 1.918], "Zn–O": [1.948, 1.991, 2.049]}, "percent_of_linked_polyhedra_that_share": {"a corner": 79, "an edge": 20, "a face": 0}, "radius_of_a_cell's_widest_void_to_the_nuclei_Å": 2.5, "Bragg_strength": 0.23, "percent_of_crystal-like_atoms": 10, "mean_Bader_charges_e": {"In": 1.93, "Ga": 1.93, "Zn": 1.3, "O": -1.29}}, "edge_states_in_HSE06": {"highest_filled": {"atoms_that_it_is_spread_over": 15, "percent_on": {"In": 2, "Ga": 1, "Zn": 13, "O": 85}}, "lowest_empty": {"atoms_that_it_is_spread_over": 143, "percent_on": {"In": 26, "Ga": 7, "Zn": 17, "O": 50}}}, "warnings_on_these_values": ["permittivities: soft_polar_mode (in 7 of 7 cells)"], "values": {"gap, in eV": {"mean": {"r²SCAN": 1.21, "TASK": 2.14, "HSE06": 2.32, "HISS": 3.23, "DD-PBE0": 3.16, "DD-RSH-CAM": 3.98, "G₀W₀ on r²SCAN": 2.67}, "standard_deviation_over_cells": {"r²SCAN": 0.07, "TASK": 0.08, "HSE06": 0.07, "HISS": 0.08, "DD-PBE0": 0.07, "DD-RSH-CAM": 0.06, "G₀W₀ on r²SCAN": 0.06}}, "valence edge against a reference at the O atoms, in eV": {"mean": {"r²SCAN": -10.16, "TASK": -10.67, "HSE06": -11.0, "HISS": -12.02, "DD-PBE0": -11.52, "DD-RSH-CAM": -12.37}, "standard_deviation_over_cells": {"r²SCAN": 0.07, "TASK": 0.08, "HSE06": 0.07, "HISS": 0.08, "DD-PBE0": 0.07, "DD-RSH-CAM": 0.06}}, "conduction edge against a reference at the O atoms, in eV": {"mean": {"r²SCAN": -8.96, "TASK": -8.53, "HSE06": -8.68, "HISS": -8.79, "DD-PBE0": -8.36, "DD-RSH-CAM": -8.39}, "standard_deviation_over_cells": {"r²SCAN": 0.01, "TASK": 0.02, "HSE06": 0.02, "HISS": 0.01, "DD-PBE0": 0.02, "DD-RSH-CAM": 0.02}}, "electron's effective mass, in m₀": {"mean": {"r²SCAN": 0.219, "TASK": 0.275, "HSE06": 0.247}, "standard_deviation_over_cells": {"r²SCAN": 0.005, "TASK": 0.006, "HSE06": 0.005}}, "optical permittivity ε∞": {"mean": {"r²SCAN": 4.21, "DD-PBE0": 3.77}, "standard_deviation_over_cells": {"r²SCAN": 0.05, "DD-PBE0": 0.06}}, "ions' part of the static permittivity": {"median": {"r²SCAN": 9.5}, "standard_deviation_over_cells": {"r²SCAN": 1.4}}, "density, in g/cm³": {"mean": {"r²SCAN": 6.03}, "standard_deviation_over_cells": {"r²SCAN": 0.09}}, "mean In–O bond, in Å": {"mean": {"r²SCAN": 2.177}, "standard_deviation_over_cells": {"r²SCAN": 0.008}}, "mean Ga–O bond, in Å": {"mean": {"r²SCAN": 1.895}, "standard_deviation_over_cells": {"r²SCAN": 0.014}}, "mean Zn–O bond, in Å": {"mean": {"r²SCAN": 2.011}, "standard_deviation_over_cells": {"r²SCAN": 0.01}}, "mean number of bonds of In": {"mean": {"r²SCAN": 5.41}, "standard_deviation_over_cells": {"r²SCAN": 0.11}}, "mean number of bonds of Ga": {"mean": {"r²SCAN": 4.38}, "standard_deviation_over_cells": {"r²SCAN": 0.12}}, "mean number of bonds of Zn": {"mean": {"r²SCAN": 4.22}, "standard_deviation_over_cells": {"r²SCAN": 0.07}}, "mean number of bonds of O": {"mean": {"r²SCAN": 3.64}, "standard_deviation_over_cells": {"r²SCAN": 0.05}}}, "ageing_in_r²SCAN": {"trials": 2495, "of_which_lowered_the_cell": 3, "lower_forms_taken": 3, "each_cell's_fall_in_energy_eV": [0.0, 0.45, 0.0, 0.0, 0.06, 0.0, 0.0], "like_trials_afterwards_at_random_sites": 168, "falls_of_over_0.04_eV_in_those": []}, "note_on_the_runs": "A run of the ageing, or of its test, holds dozens to hundreds of relaxations, of which only the longest gives the steps and atoms below. A figure in a warning there is one run's.", "run_times": ["anneals by molecular dynamics, and relaxations with a learned potential, and not DFT, 7 runs (161 atoms): 127 to 1,100 s each on one shared H100.", "r²SCAN relaxation of the atoms and the volume, in our DFT code, 9 runs (161 atoms): 10 to 14 s each on one H200.", "r²SCAN relaxations that age the cell, in our DFT code, 12 runs (160 to 162 atoms): 61 to 1,223 s each on one H200.", "permittivities by perturbation theory, in r²SCAN and then DD-PBE0, in our DFT code, 7 runs (161 atoms): 153 to 176 s each on one H200.", "single points in r²SCAN, TASK, HSE06, HISS, DD-PBE0, DD-RSH-CAM, with the search for lower states, in our DFT code, 7 runs (161 atoms): 147 to 216 s each on one H200.", "G₀W₀ on r²SCAN, in our DFT code, 7 runs (161 atoms): 35 to 39 s each on one H200.", "effective masses by perturbation theory, in r²SCAN, TASK and HSE06, in our DFT code, 7 runs (161 atoms): 20 to 27 s each on one H200.", "r²SCAN relaxations that test the cell's ageing, in our DFT code, 7 runs (160 to 162 atoms): 84 to 130 s each on one H200."]}